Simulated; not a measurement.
{"formula": "Pd6Au5Ga", "space_group": "Immm", "property": "relaxed structure and formation energy", "method": {"name": "r²SCAN", "program": "dft", "known_error": "On alloys and other crystals with few anions or none in our tests, it missed measured formation enthalpies by 0.05 eV per atom and volumes by 1.5% on average. Its competing phases and elements may have used any of our builds. Put on one zero, their energies agreed within 0.13 meV per atom in nine of ten, but about one magnetic run in fifty ended in another state."}, "notes": ["The values with spin–orbit coupling rest on a further run, with no atom moved. All the others leave it out.", "The hull is built from a list of measured and predicted phases of these elements, in the same method. Most of those were relaxed by a learned potential and then loosely by DFT, which in a few left the potential's cell as it was.", "In our tests the cohesive energies of 22 transition metals missed by 0.4 eV per atom on average, and a compound carries its elements' errors in proportion.", "The states at the Fermi level are averaged over about 0.1 eV.", "A label such as Pd1 counts that element's sites, in the structure's order.", "The formation energy is relative to fcc Pd (ferromagnetic in r²SCAN, unlike the real metal; the moments lower that metal by about 10 meV per Pd atom), fcc Au and α-Ga.", "Our list of phases has no other structure of this formula, so none was compared."], "values": {"formation_energy_eV_per_atom": -0.245, "energy_above_hull_meV_per_atom": 0, "cohesive_energy_eV_per_atom": 3.96, "band_gap_eV": 0.0, "states_at_fermi_level_per_eV_per_atom": 0.26, "unenhanced_sommerfeld_coefficient_mJ_per_K2_per_mol_of_atoms": 0.61, "density_g_per_cm3": 14.67, "volume_Å3_per_atom": 15.97, "magnetic_order": "none", "formation_energy_with_spin_orbit_eV_per_atom": -0.247, "band_gap_with_spin_orbit_eV": 0.0, "states_at_fermi_level_with_spin_orbit_per_eV_per_atom": 0.27, "dimensions_of_bonding": 3, "is_polar": false, "nearest_neighbours_Å": {"Pd–Ga": 2.57, "Pd–Au": 2.71}, "neighbours": {"Pd1": "2 Ga at 2.64 Å, 6 Au (2 at 2.78, 2 at 2.82 and 2 at 2.91 Å) and 5 Pd (4 at 2.97 and 1 at 2.98 Å)", "Pd2": "1 Ga at 2.57 Å, 7 Au at 2.71 to 2.85 Å and 5 Pd (2 at 2.97, 1 at 3.16 and 2 at 3.24 Å)", "Au1": "8 Pd (4 at 2.73 and 4 at 2.91 Å) and 4 Au at 2.99 Å", "Au2": "8 Pd (2 at 2.82, 2 at 2.84 and 4 at 2.85 Å) and 4 Au (2 at 2.98 and 2 at 2.99 Å)", "Au3": "8 Pd (4 at 2.71, 2 at 2.76 and 2 at 2.78 Å) and 2 Au at 2.98 Å", "Ga": "8 Pd (4 at 2.57 and 4 at 2.64 Å) [cube]"}, "shortest_distances_of_other_pairs_Å": {"Au–Ga": 3.21}, "lowest_mixture_of_other_formulas": [{"formula": "PdAu", "space_group": "I4_1/amd", "share_of_atoms": 0.444, "formation_energy_eV_per_atom": -0.111, "structure_is_from": "our own calculations"}, {"formula": "Pd4Au7", "space_group": "P-1", "share_of_atoms": 0.306, "formation_energy_eV_per_atom": -0.107, "structure_is_by_analogy": true}, {"formula": "Pd2Ga", "space_group": "Pnma", "share_of_atoms": 0.25, "formation_energy_eV_per_atom": -0.645, "structure_is_from": "the Materials Project"}], "energy_above_that_mixture_meV_per_atom": -2}, "structure": {"cell": {"a": 4.357, "b": 6.835, "c": 12.87}, "sites": [["Pd", "4g", 0, 0.2823, 0], ["Pd", "8l", 0, 0.2315, 0.3428], ["Au", "2b", 0, 0.5, 0.5], ["Au", "4i", 0, 0, 0.1596], ["Au", "4j", 0.5, 0, 0.3172], ["Ga", "2c", 0.5, 0.5, 0]], "relaxed_in": "r²SCAN", "before_relaxation": {"source": "a calculated one from the Alexandria database", "space_group": "Immm", "cell": {"a": 4.425, "b": 6.793, "c": 13.135}, "sites": [["Pd", "4g", 0, 0.2798, 0], ["Pd", "8l", 0, 0.2326, 0.3424], ["Au", "2b", 0, 0.5, 0.5], ["Au", "4i", 0, 0, 0.161], ["Au", "4j", 0.5, 0, 0.3188], ["Ga", "2c", 0.5, 0.5, 0]]}}, "notes_on_the_results": {"notes": ["DFT reaches this structure both by itself and after a learned potential has taken the relaxation's first steps. No distortion of lower symmetry was looked for, except any that an order of spins or orbitals brings, so the crystal may be unstable against one.", "No lower state came from starting with parallel spins."]}, "run_times": {"relaxation_and_ground_state": ["The learned potential PET-MAD, first guess at the structure, which DFT may not use (12 atoms): 11 s on 4 vCPUs (AMD EPYC).", "r²SCAN single point, 5 runs (12 atoms): from 13 s (192 k-points, light settings) to 29 s (192 k-points, spin-polarised, light settings) on 4 vCPUs (AMD EPYC), summing to 95 s.", "r²SCAN single point (12 atoms, 480 k-points): 12 s on 16 vCPUs (AMD EPYC).", "r²SCAN relaxation, 2 runs (12 atoms): 15 s (225 k-points, 8 steps) and 26 s (480 k-points, 6 steps) on 16 vCPUs (AMD EPYC).", "r²SCAN relaxation (12 atoms, 72 k-points, 5 steps): 24 s on 4 vCPUs (AMD EPYC).", "r²SCAN single point with band energies (12 atoms, 243 k-points, bands at 193 k-points): 20 s on 16 vCPUs (AMD EPYC).", "r²SCAN single point with density of states (12 atoms, 135 k-points, 1,080-point k-mesh for the density of states): 8 s on 16 vCPUs (AMD EPYC).", "r²SCAN+SOC single point with density of states (12 atoms, 135 k-points, 1,080-point k-mesh for the density of states): 43 s on 16 vCPUs (AMD EPYC).", "Together these used 42 vCPU-minutes."]}}